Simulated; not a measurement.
{"material": "amorphous SiO₂/largely crystalline HfO₂ with an oxide layer of 75% Y and 25% Eu", "family": "dipole layers between amorphous silica and largely crystalline hafnia", "design": {"dopant": "Y", "codopant": "Eu", "share": 25}, "added_cations_1e14_per_cm2": {"Eu": 1.81, "Y": 5.44}, "method": "Learned potentials made this structure. NEP89 quenched the two films, and PET-MAD relaxed them, and then, with every mass set to 25 u, melted the middle of the stack at 5000 K, held it at 3200 K for 4.5 ps, cooled it to 1400 K in 9 ps and then to 100 K, and relaxed it. r²SCAN in VASP at 420 eV (PAW, Γ point, dipole correction) then relaxed it for up to 12 steps, towards 0.12 eV/Å. Atoms tagged 0 stayed where the potentials put them, and those tagged 2 moved as one body. A threshold shift is the vacuum step of a blank, which is the same stack with a layer of HfO₂, less this stack's. The learned potential is poor for open 4f shells, so it melted Y in place of Eu, and only the DFT relaxation tells the two apart. There Eu is trivalent, with its 4f electrons held in the core, so their levels are left out of the gap. Our DFT code has no PAW file of Eu, Gd or Yb with 4f in the core, so VASP calculated these cells. The undoped ones are our DFT code's.", "check_against_measurements": "This method missed its check: for six elements, differences between mean shifts were 0.32 V off, where 0.25 was allowed and predicting no change gives 0.44. That supports a large change's direction, and not its size. The other quantities are unchecked. No measured shift was compared for Eu. Measured with Y alone, in other stacks: −0.14 V for 0.1 nm of its oxide, and −0.22 V for 0.7 nm (Zheng et al., IEEE Transactions on Electron Devices, 2022).", "limits": "There is no silicon channel, gate metal or fixed charge, and the layer was put at the interface by hand. The potentials have no explicit long-range electrostatics. PET-MAD's energies favour large dipoles more than r²SCAN's do, so it probably exaggerates differences between layers. The slab's free faces can set its gap. The melt's height is fixed by an assumed volume for each oxide, which the added thickness mostly repeats.", "note": "This is one small glass. Its step scatters from glass to glass by 0.6 to 1.2 V, depending on the layer, so only the mean of many is a prediction. A state's shares are of its weight inside VASP's PAW spheres, and another division would give other shares.", "zero_of_the_shifts": "The blank only adds HfO₂ to HfO₂, which should shift nothing, yet its vacuum step lies 0.26 ± 0.05 V from that of the stack with no layer, for an unknown cause. So the zero of these shifts is unsure by about that much, and those from the blank were mostly more negative than the measured ones.", "threshold_shift_of_all_cells_V": {"mean": -0.601, "standard_error": 0.073, "cells": 128, "mean_from_the_stack_with_no_layer": -0.336}, "r2SCAN": {"vacuum_step_hafnia_less_silica_eV": 0.046, "slab_gap_eV": 3.592, "highest_filled_state_shares": {"Si": 0.0, "O": 0.92, "Hf": 0.08, "Y": 0.0, "Eu": 0.0}, "lowest_empty_state_shares": {"Si": 0.0, "O": 0.2, "Hf": 0.79, "Y": 0.0, "Eu": 0.0}, "threshold_shift_V": -1.207, "largest_force_left_eV_per_angstrom": 0.13, "dopants": {"Eu": {"effective_coordination_number": 6.1, "oxygen_bond_angstrom": 2.333, "share_of_its_oxygens_on_Si": 0.38, "share_of_its_oxygens_on_Hf": 0.85}, "Y": {"effective_coordination_number": 5.49, "oxygen_bond_angstrom": 2.287, "share_of_its_oxygens_on_Si": 0.39, "share_of_its_oxygens_on_Hf": 0.75}}, "Si_O_Si_bridges": 42, "oxygens_on_one_Si": 12, "O_O_bonds": 0}, "structure_from_the_learned_potentials": {"cell_angstrom": [10.5, 10.5, 30.0], "elements": "Si Si O O Si O Si O Si Si O O O O O O Si O O Si O O Si O O O O O Si O O O O Si O O Si Si O O Si O Si Si O O Si Si O O O O O O Si O O O O O O O Si O O Si O Si Si O O Si O O O O O O Hf O Hf O O O Hf O O O O O O O Hf O O Hf O O O Hf O Hf Hf Hf Hf O Hf O Hf Hf O Hf O O O O O Hf O O Hf Hf O O Hf Hf O O O O O O O O O Hf Hf O O O Hf O Hf Hf Y O O O Y O O O O Eu Y O O Y O Eu O Y Y O", "tags": "01010000111000011101111001001111111001100001110001010110001110011110111022211112211121111122122211112122122121122121211221212111121112221121111211111111111111111111", "positions_angstrom": [[4.026, 0.804, 6.354], [6.286, 3.444, 14.532], [7.85, 9.579, 5.508], [7.028, 7.16, 10.244], [6.425, 9.243, 6.266], [7.815, 1.216, 8.722], [9.622, 6.257, 6.184], [5.628, 2.714, 9.002], [3.83, 6.816, 11.069], [1.847, 3.215, 10.368], [1.774, 2.902, 11.964], [0.784, 2.546, 5.664], [5.471, 4.987, 5.715], [0.204, 5.222, 5.483], [9.85, 6.064, 7.802], [4.492, 6.944, 9.503], [6.976, 2.074, 9.838], [1.797, 9.61, 9.359], [6.724, 6.075, 7.776], [6.024, 6.356, 9.261], [9.129, 4.807, 12.164], [0.647, 4.266, 9.998], [8.602, 3.323, 12.271], [9.876, 7.841, 5.837], [8.093, 5.905, 5.674], [5.085, 7.096, 12.053], [2.8, 4.302, 5.603], [1.184, 4.244, 7.676], [6.577, 7.595, 11.76], [6.588, 0.974, 10.994], [1.104, 6.757, 9.362], [1.799, 1.767, 9.677], [7.03, 3.514, 16.014], [4.681, 3.952, 9.273], [5.756, 4.919, 9.985], [3.598, 0.368, 7.888], [8.024, 10.09, 8.632], [1.423, 8.22, 10.135], [3.18, 5.508, 11.714], [4.524, 2.376, 6.198], [1.084, 0.961, 5.967], [5.212, 10.276, 5.882], [9.383, 9.387, 6.078], [7.528, 10.216, 11.424], [8.008, 2.985, 10.734], [3.399, 3.596, 10.151], [1.238, 4.073, 6.064], [2.177, 0.593, 8.677], [4.113, 4.438, 7.855], [2.229, 6.387, 16.262], [6.049, 7.687, 5.867], [2.706, 7.975, 11.09], [2.629, 0.649, 5.486], [8.211, 9.554, 10.103], [0.928, 1.878, 13.002], [6.734, 9.429, 7.868], [9.28, 9.691, 7.683], [1.032, 0.646, 7.554], [7.397, 3.109, 13.372], [9.885, 2.41, 12.862], [0.169, 8.534, 11.204], [10.432, 10.447, 5.385], [4.257, 4.004, 6.298], [4.965, 2.437, 14.389], [7.599, 7.123, 12.897], [10.33, 9.611, 12.445], [10.363, 8.651, 13.738], [0.467, 5.274, 8.696], [1.686, 4.987, 15.553], [6.447, 9.195, 11.996], [8.844, 10.329, 12.364], [6.55, 6.152, 6.181], [5.496, 9.847, 23.803], [7.962, 8.427, 22.46], [2.946, 9.97, 23.916], [1.203, 9.668, 16.385], [7.426, 1.404, 18.303], [0.326, 1.347, 21.972], [3.577, 1.644, 15.803], [10.469, 9.998, 23.959], [9.798, 1.424, 23.606], [0.9, 0.332, 12.475], [0.276, 8.243, 21.981], [5.124, 3.116, 19.781], [9.565, 4.761, 23.473], [10.184, 6.796, 17.173], [8.733, 2.931, 20.475], [4.887, 6.67, 20.002], [5.525, 4.88, 14.278], [0.149, 4.852, 21.765], [3.057, 6.628, 23.844], [7.986, 4.576, 22.289], [3.951, 4.863, 19.939], [0.561, 3.087, 23.753], [8.431, 6.453, 23.934], [6.717, 10.032, 22.233], [7.712, 10.154, 20.427], [2.328, 3.001, 20.148], [5.36, 5.002, 21.824], [9.063, 4.916, 20.229], [5.526, 1.371, 21.997], [3.767, 8.419, 19.733], [4.201, 8.31, 23.354], [1.891, 3.083, 22.227], [8.913, 1.175, 19.705], [2.714, 8.337, 21.94], [1.602, 10.033, 22.31], [9.625, 9.455, 17.996], [4.253, 1.124, 23.607], [1.032, 10.25, 18.376], [2.372, 1.494, 17.548], [9.623, 8.102, 23.511], [0.371, 6.513, 23.815], [5.191, 8.702, 21.574], [2.791, 4.875, 21.999], [7.357, 8.356, 18.495], [5.778, 1.814, 24.615], [1.175, 6.396, 18.488], [7.491, 9.001, 15.675], [8.648, 3.033, 24.315], [6.927, 6.402, 22.417], [6.434, 6.602, 18.655], [8.036, 0.943, 22.885], [2.602, 4.81, 18.315], [4.32, 5.011, 23.508], [6.843, 7.344, 14.871], [4.71, 7.827, 17.788], [4.948, 2.127, 17.164], [10.482, 4.536, 18.85], [3.477, 3.088, 23.678], [10.095, 6.848, 19.8], [5.188, 4.949, 18.178], [0.614, 4.119, 16.41], [5.549, 6.84, 23.791], [2.731, 1.219, 22.086], [1.684, 6.537, 22.246], [6.332, 3.127, 18.1], [10.284, 10.072, 20.168], [6.009, 4.366, 24.295], [2.34, 6.502, 20.215], [1.371, 3.137, 18.281], [4.823, 10.06, 19.137], [8.976, 8.56, 19.737], [6.838, 2.88, 23.375], [3.374, 4.072, 13.269], [8.89, 6.478, 14.957], [1.297, 5.26, 14.009], [4.296, 10.339, 15.95], [6.192, 9.986, 17.418], [6.82, 6.281, 16.595], [7.638, 6.562, 20.478], [3.085, 4.085, 15.511], [4.846, 7.485, 15.067], [8.932, 5.084, 16.639], [3.976, 1.291, 20.105], [2.12, 8.306, 18.364], [1.955, 1.994, 14.258], [3.126, 8.528, 16.25], [7.761, 4.785, 18.574], [4.552, 5.655, 16.236], [10.5, 1.624, 18.508], [9.759, 8.569, 15.972], [9.955, 6.447, 13.091], [2.375, 10.144, 20.123]]}, "structure_after_r2SCAN": {"cell_angstrom": [10.5, 10.5, 30.0], "elements": "Si Si O O Si O Si O Si Si O O O O O O Si O O Si O O Si O O O O O Si O O O O Si O O Si Si O O Si O Si Si O O Si Si O O O O O O Si O O O O O O O Si O O Si O Si Si O O Si O O O O O O Hf O Hf O O O Hf O O O O O O O Hf O O Hf O O O Hf O Hf Hf Hf Hf O Hf O Hf Hf O Hf O O O O O Hf O O Hf Hf O O Hf Hf O O O O O O O O O Hf Hf O O O Hf O Hf Hf Y O O O Y O O O O Eu Y O O Y O Eu O Y Y O", "tags": "01010000111000011101111001001111111001100001110001010110001110011110111022211112211121111122122211112122122121122121211221212111121112221121111211111111111111111111", "positions_angstrom": [[4.026, 0.804, 6.354], [6.093, 3.592, 14.441], [7.85, 9.579, 5.508], [6.972, 7.201, 10.203], [6.425, 9.243, 6.266], [7.815, 1.216, 8.722], [9.622, 6.257, 6.184], [5.628, 2.714, 9.002], [3.767, 6.839, 10.999], [1.825, 3.219, 10.359], [1.689, 2.932, 11.945], [0.784, 2.546, 5.664], [5.471, 4.987, 5.715], [0.204, 5.222, 5.483], [9.85, 6.064, 7.802], [4.447, 6.957, 9.438], [6.973, 2.101, 9.822], [1.784, 9.623, 9.344], [6.724, 6.075, 7.776], [5.984, 6.366, 9.237], [9.008, 4.906, 12.167], [0.624, 4.268, 9.985], [8.487, 3.422, 12.262], [9.876, 7.841, 5.837], [8.093, 5.905, 5.674], [5.017, 7.1, 11.987], [2.8, 4.302, 5.603], [1.184, 4.244, 7.676], [6.487, 7.648, 11.704], [6.564, 1.027, 10.983], [1.084, 6.771, 9.363], [1.79, 1.778, 9.654], [6.767, 3.784, 15.941], [4.664, 3.941, 9.281], [5.719, 4.937, 9.979], [3.598, 0.368, 7.888], [8.024, 10.09, 8.632], [1.383, 8.247, 10.124], [3.083, 5.528, 11.585], [4.524, 2.376, 6.198], [1.084, 0.961, 5.967], [5.212, 10.276, 5.882], [9.383, 9.387, 6.078], [7.453, 10.244, 11.414], [7.97, 3.049, 10.705], [3.396, 3.552, 10.164], [1.238, 4.073, 6.064], [2.177, 0.593, 8.677], [4.113, 4.438, 7.855], [2.109, 6.612, 16.044], [6.049, 7.687, 5.867], [2.674, 8.023, 11.069], [2.629, 0.649, 5.486], [8.168, 9.567, 10.111], [0.799, 1.973, 12.994], [6.734, 9.429, 7.868], [9.28, 9.691, 7.683], [1.032, 0.646, 7.554], [7.248, 3.216, 13.329], [9.758, 2.503, 12.854], [0.123, 8.605, 11.166], [10.432, 10.447, 5.385], [4.257, 4.004, 6.298], [4.788, 2.564, 14.341], [7.527, 7.265, 12.845], [10.275, 9.689, 12.4], [10.357, 8.759, 13.702], [0.467, 5.274, 8.696], [1.543, 5.184, 15.434], [6.31, 9.251, 11.914], [8.756, 10.342, 12.368], [6.55, 6.152, 6.181], [5.272, 10.161, 23.672], [7.737, 8.742, 22.329], [2.722, 10.285, 23.785], [1.073, 9.984, 16.309], [7.25, 1.722, 18.228], [0.103, 1.663, 21.845], [3.393, 1.857, 15.803], [10.245, 10.312, 23.828], [9.573, 1.738, 23.475], [0.792, 0.448, 12.403], [0.051, 8.546, 21.856], [4.884, 3.427, 19.688], [9.34, 5.076, 23.342], [10.078, 7.066, 17.058], [8.535, 3.24, 20.361], [4.696, 6.982, 19.904], [5.308, 4.994, 14.08], [-0.08, 5.177, 21.638], [2.833, 6.942, 23.713], [7.762, 4.89, 22.158], [3.745, 5.19, 19.836], [0.337, 3.401, 23.622], [8.206, 6.768, 23.803], [6.493, 10.346, 22.102], [7.494, 10.464, 20.301], [2.083, 3.323, 20.042], [5.138, 5.311, 21.697], [8.838, 5.22, 20.127], [5.301, 1.686, 21.866], [3.569, 8.705, 19.624], [3.976, 8.624, 23.223], [1.666, 3.397, 22.096], [8.729, 1.473, 19.622], [2.489, 8.651, 21.809], [1.378, 10.348, 22.179], [9.478, 9.694, 17.917], [4.028, 1.438, 23.476], [0.844, 10.53, 18.291], [2.225, 1.78, 17.57], [9.399, 8.417, 23.38], [0.146, 6.828, 23.684], [4.972, 9.012, 21.457], [2.567, 5.189, 21.868], [7.178, 8.644, 18.393], [5.554, 2.128, 24.484], [0.973, 6.688, 18.429], [7.383, 9.312, 15.592], [8.424, 3.348, 24.184], [6.702, 6.716, 22.285], [6.23, 6.911, 18.544], [7.812, 1.258, 22.754], [2.38, 5.112, 18.214], [4.096, 5.325, 23.377], [6.757, 7.667, 14.804], [4.541, 8.095, 17.684], [4.766, 2.377, 17.132], [10.249, 4.82, 18.727], [3.253, 3.402, 23.546], [9.888, 7.141, 19.685], [4.996, 5.247, 18.101], [0.463, 4.343, 16.309], [5.325, 7.154, 23.659], [2.506, 1.533, 21.954], [1.46, 6.852, 22.114], [6.124, 3.414, 18.058], [10.07, 10.372, 20.082], [5.785, 4.681, 24.164], [2.157, 6.808, 20.111], [1.154, 3.43, 18.199], [4.605, 10.34, 19.032], [8.764, 8.858, 19.66], [6.614, 3.195, 23.244], [3.261, 4.152, 13.206], [8.758, 6.763, 14.904], [1.136, 5.385, 13.882], [4.145, 10.582, 15.918], [6.018, 10.29, 17.35], [6.675, 6.59, 16.495], [7.434, 6.883, 20.368], [2.914, 4.239, 15.424], [4.77, 7.776, 14.935], [8.776, 5.306, 16.572], [3.711, 1.596, 19.929], [1.947, 8.566, 18.245], [1.779, 2.101, 14.273], [2.978, 8.77, 16.137], [7.53, 5.078, 18.502], [4.433, 5.876, 16.071], [10.305, 1.898, 18.408], [9.643, 8.838, 15.9], [9.823, 6.589, 13.054], [2.148, 10.418, 20.012]]}, "run_times": ["melt and quench of 2 cells with the learned potential PET-MAD, 64 runs (164 atoms): 2,312 to 5,777 s each on 4 vCPUs (AMD EPYC, Intel Xeon).", "r²SCAN relaxation in VASP, 128 runs (164 atoms): 1,114 to 4,416 s each on 16 vCPUs (AMD EPYC, Intel Xeon).", "HSE06 single point in VASP, 4 runs (164 atoms): 1,417 to 2,151 s each on 16 vCPUs (AMD EPYC)."]}